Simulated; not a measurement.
{"formula": "BAs", "space_group": "F-43m", "property": "the optical frequencies, with the atoms that move in each", "method": {"name": "lattice dynamics at Γ, starting from the crystal as relaxed in revPBE", "program": "our DFT code", "run_in": "revPBE", "as_run": ["Our DFT code calculated the vibrations at Γ by perturbation theory in revPBE, for the relaxed crystal."], "in_general": "The harmonic frequencies at the zone centre of the primitive cell are calculated in the ground state's own method and magnetic order, for a metal or an insulator. They leave out the longitudinal shift, anharmonicity and the rest of the zone, so they can't show that a crystal is stable. Against 15 or more crystals' measurements, r²SCAN's and HSE06's highest frequency was typically 2 or 3% off, more if soft. Our DFT code gives the force constants, or VASP the forces on displaced atoms, from which our own scripts take them. The scripts impose the crystal's symmetry and the acoustic sum rule, and find the modes."}, "notes": ["Our DFT code calculated the vibrations at Γ by perturbation theory in revPBE, for the relaxed crystal."], "structure": {"cell": {"a": 4.833}, "sites": [["B", "4a", 0, 0, 0], ["As", "4c", 0.25, 0.25, 0.25]], "relaxed_in": "revPBE", "starting_structure": "a measured one from the Crystallography Open Database"}, "values": {"lowest_optical_vibration_at_Γ_in_cm⁻¹": 672, "highest_vibration_at_Γ_without_the_longitudinal_shift_in_cm⁻¹": 672}, "notes_on_the_results": {"notes": ["Optical vibrations at Γ in cm⁻¹: 672 (×3). Its kinetic energy is 87% B and 13% As. In a polar crystal these are the transverse frequencies.", "Each element's frequency in cm⁻¹, if one of its atoms moved in every primitive cell, all in step, with the other atoms held, as a root mean square over sites and directions: B 628 and As 239. That leaves out the forces between an atom and its own copies, the nearest 3.4 Å away, so an atom that moved alone could be far faster. The root mean square of all the frequencies at Γ, with the three acoustic ones as zero, is 475 cm⁻¹."]}, "run_times": {"this_calculation": ["Our DFT code, revPBE DFPT Γ-point phonons with their ground state (2 atoms, 7×7×7 k-mesh): 13 s on 4 vCPUs (Intel Xeon)."]}}